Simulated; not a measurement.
{"formula": "NaH2AsO4·H2O", "space_group": "P2_1/m", "property": "large polarons", "method": {"name": "r²SCAN+rVV10, by Fröhlich's model and Feynman's solution of it, from the band masses, the Born charges and the vibrations at Γ, with the response to a field in r²SCAN", "program": "dft", "known_error": "In our tests on six simple semiconductors and halides, the electrons' coupling lay within 20% of the value that follows from measurements in five (listed by Devreese, arXiv:cond-mat/0004497) and was half of it in CuCl (whose measured phonon we took from memory), and holes, edges of d or f bands and compounds of Pb, Bi or Po weren't tested."}, "notes": ["Spin–orbit coupling is left out. Where an edge is made of the levels of As, other than s levels, it can change that carrier's mass severalfold, and the other values change with the mass.", "Masses are in electron masses, at the polar phonons' energy from each band edge, and α is the Fröhlich coupling. The model leaves out short-range forces, which can trap a carrier whatever its α.", "Here k is in the reciprocal vectors of the cell that is given.", "The remaining notes are on the crystal's structure and ground state.", "The gap in r²SCAN+rVV10 is typically 20 to 30% too narrow, by our tests."], "caution": "Some of these results are doubtful; see the notes after them.", "structure": {"cell": {"a": 5.353, "b": 7.06, "c": 5.844, "beta": 92.54}, "sites": [["Na", "2a", 0, 0, 0], ["H", "2e", 0.3256, 0.25, 0.7946], ["H", "2e", 0.4542, 0.25, 0.0387], ["H", "4f", 0.2526, 0.059, 0.415], ["As", "2e", 0.6882, 0.25, 0.4775], ["O", "2e", 0.2905, 0.25, 0.9581], ["O", "2e", 0.3746, 0.25, 0.5013], ["O", "2e", 0.7728, 0.25, 0.2097], ["O", "4f", 0.1926, 0.5682, 0.3542]], "relaxed_in": "r²SCAN+rVV10", "starting_structure": "a measured one, of the deuterated compound, from the Crystallography Open Database"}, "values": {"electron_frohlich_coupling": 2.78, "electron_polaron_binding_meV": 184, "electron_polaron_mass_m_e": 0.97, "hole_frohlich_coupling": 10.7, "hole_polaron_binding_meV": null, "hole_polaron_mass_m_e": null, "mean_longitudinal_polar_phonon_meV": 64}, "ground_state": {"method": "r²SCAN+rVV10", "program": "dft", "energy_above_hull_meV_per_atom": 0, "magnetic_order": "none"}, "notes_on_the_results": {"notes": ["ε∞ is 2.40 and ε₀ is 5.56, and 1/ε∞ − 1/ε₀, as a mean over directions, is 0.233. The longitudinal polar modes that screen most lie between 22 and 346 meV. One mean stands for them only roughly.", "Electrons, at Γ: the conductivity mass is 0.55, and α uses ⟨√m⟩² = 0.55. Summed over the polar modes, α is 2.78, and with a mean phonon of 64 meV the length √(ħ/2mω) is 10.5 Å. The polaron is bound by 184 meV, and its mass is 0.97.", "Holes, at a point near k = (0.4, 0.01, 0.34): the conductivity mass is 6.8, and α uses ⟨√m⟩² = 8.6. Summed over the polar modes, α is 10.74, and with a mean phonon of 66 meV the length √(ħ/2mω) is 2.6 Å. The polaron is bound by 995 meV, and its mass is 5400. With the band's anisotropy, the coupling is taken to add to the polaron's mass as α = 14.97 would in a round band. By direction and band, the masses run from about 2.8 to 23 or more, so one mass stands for them only roughly. The polaron's binding and mass count as no value, since so strongly coupled a carrier may well trap itself and hop, which a large polaron's model doesn't describe.", "The remaining notes are on the crystal's structure and ground state.", "Its volume ends 6% smaller than in the measured structure from which it began. The calculation leaves out thermal and zero-point expansion."]}, "run_times": {"this_property": ["r²SCAN+rVV10 finite-difference Γ-point phonons with their ground state (22 atoms, 48 k-points): 1.7 min on 16 vCPUs (AMD EPYC).", "r²SCAN DFPT permittivity and Born charges with their ground state (22 atoms, 48 k-points, further k-points of its own for the field's response): 9 s on 16 vCPUs (AMD EPYC).", "r²SCAN+rVV10 single point with band energies, 2 runs (22 atoms, 48 k-points): 10 s (bands at 105 k-points) and 14 s (bands at 392 k-points) on 16 vCPUs (AMD EPYC).", "Together these used 37 vCPU-minutes."]}}